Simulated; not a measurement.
{"formula": "Rb3Dy2TmS6", "space_group": "C2/m", "property": "effective masses", "method": {"name": "r²SCAN+rVV10 without spin–orbit coupling or phonons, as the bare bands' conductivity masses, averaged over each edge's carriers at 300 K", "program": "Our DFT code and BoltzTraP2 26.3.1", "known_error": "We have no test with 4f electrons in the core, and in our tests against HSE06 with spin–orbit coupling, r²SCAN's mean masses were 8% off for the electrons of 12 semiconductors and 13% off for the holes of nine, which were mostly too light."}, "notes": ["A carrier's mass is the harmonic mean over directions.", "The distance to the next band is the least at one k-point, among the states within 0.1 eV of the edge.", "Real 4f levels, which are left out, can lie within the gap, and then take the place of a band edge.", "Spin–orbit coupling splits a degenerate valence top, and can make the holes' density-of-states mass lighter.", "Coordinates of k are in the reciprocal axes of the conventional cell.", "The remaining notes are on the crystal's structure and ground state.", "Dy and Tm are calculated as trivalent, with their 4f electrons held in the core, so those moments and levels are left out. Their PAW files are pslibrary's, regenerated with an added f projector that was set by agreement with VASP.", "Tm's empty 4f level may really lie below the conduction band, and narrow the gap.", "The gap in r²SCAN+rVV10 is usually too narrow, unless a real 4f level lies inside it."], "values": {"electron_mass_mₑ": 0.53, "electron_masses_by_direction_mₑ": {"along a": 0.48, "along b": 0.48, "normal to the ab plane": 0.66}, "electron_density_of_states_mass_mₑ": 1.3, "effective_density_of_conduction_states_at_300_K_per_cm3": 3.8e+19, "conduction_bottom_at": "zone-boundary point k = (0, 1, 0)", "distance_to_the_next_conduction_band_eV": 0.51, "hole_mass_mₑ": 0.89, "hole_masses_by_direction_mₑ": {"along b": 0.63, "along a": 0.64, "normal to the ab plane": 4.5}, "hole_density_of_states_mass_mₑ": 1.7, "effective_density_of_valence_states_at_300_K_per_cm3": 5.8e+19, "valence_top_at": "Γ", "distance_to_the_next_valence_band_eV": 0.0}, "structure": {"cell": {"a": 6.957, "b": 12.05, "c": 7.952, "beta": 106.96}, "sites": [["Rb", "2a", 0, 0, 0], ["Rb", "4g", 0, 0.3326, 0], ["Dy", "4h", 0, 0.1666, 0.5], ["Tm", "2d", 0, 0.5, 0.5], ["S", "4i", 0.2345, 0, 0.6931], ["S", "8j", 0.2292, 0.335, 0.6928]], "relaxed_in": "r²SCAN+rVV10", "starting_structure": "a calculated one from the Alexandria database"}, "ground_state": {"method": "r²SCAN+rVV10", "program": "our DFT code", "energy_above_hull_meV_per_atom": 0, "magnetic_order_without_4f_moments": "none"}, "notes_on_the_results": {"notes": ["Two bands meet at the valence top, to within 5 meV."]}, "run_times": {"this_property": ["Our DFT code, r²SCAN+rVV10 single point with band energies, 6 runs (12 atoms, 30 k-points): from 10 s (bands at 55 k-points) to 39 s (bands at 320 k-points) on 16 vCPUs (Intel Xeon), summing to 2.3 min.", "BoltzTraP2, band interpolation and Boltzmann transport (12 atoms, 6 bands, 663 irreducible k-points): 24 s on 4 vCPUs (AMD EPYC).", "Together these used 38 vCPU-minutes."]}}